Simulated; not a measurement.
{"formula": "Zr2WO4(PO4)2", "space_group": "Pbcn", "property": "refractive index and optical absorption", "method": {"name": "r²SCAN by independent particles, moved to HSE06's gap, without excitons, local fields, phonons or spin–orbit coupling", "program": "dft", "known_error": "In our tests on 54 crystals with direct gaps over 1.2 eV, it missed the refractive index measured below the gap by 3% on average, while Abbe numbers were about a quarter too high, and absorption near the edge was often only half the measured."}, "notes": ["If p, d or f levels of W form a band edge, spin–orbit coupling mixes them, which can brighten a weak or forbidden transition, though not one that parity forbids, and can shrink the spread between polarisations.", "The onsets share the error of HSE06's gap. In our tests on 35 oxides of early transition metals to which it gave over 4 eV, HSE06's gap was always wider than the measured one, mostly an edge of absorption, by 1.0 eV on average.", "The remaining notes are on the crystal's structure and ground state.", "In a wide-gap oxide of Ti, V, Nb, Ta, Mo or W, the gap in r²SCAN is typically 0 to 15% below the measured edge of absorption, by our tests."], "values": {"refractive_index_at_long_wavelengths": 1.74, "electronic_permittivity": 3.01, "refractive_index_at_589_nm": 1.76, "refractive_index_at_589_nm_by_polarisation": {"along a": 1.76, "along b": 1.77, "along c": 1.76}, "birefringence_at_long_wavelengths": 0.005, "birefringence_at_589_nm": 0.006, "abbe_number": 37, "onset_of_direct_absorption_at_1_per_μm_eV": 5.38, "onset_above_band_gap_eV": 0.09, "onset_of_direct_absorption_at_10_per_μm_eV": 5.84, "direct_absorption_at_589_nm_per_μm": 0, "efficiency_of_an_ideal_solar_cell_0.5_μm_thick_by_direct_absorption_percent": 0.0}, "structure": {"cell": {"a": 12.385, "b": 9.23, "c": 9.407}, "sites": [["Zr", "8d", 0.1307, 0.226, 0.0479], ["W", "4c", 0, 0.5384, 0.25], ["P", "8d", 0.1433, 0.1169, 0.3947], ["O", "8d", 0.0279, 0.1698, 0.4168], ["O", "8d", 0.0701, 0.3503, 0.8727], ["O", "8d", 0.0939, 0.4263, 0.1602], ["O", "8d", 0.1517, 0.0449, 0.9289], ["O", "8d", 0.1764, 0.1412, 0.239], ["O", "8d", 0.2192, 0.2008, 0.4935]], "relaxed_in": "r²SCAN", "starting_structure": "a calculated one from the Materials Project"}, "ground_state": {"method": "r²SCAN", "program": "dft", "energy_above_hull_meV_per_atom": 5, "magnetic_order": "none"}, "notes_on_the_results": {"notes": ["Every transition is moved up by 1.10 eV, which makes the least direct gap 5.30 eV, as in HSE06. That is also its band gap, to within 0.02 eV.", "The transition across r²SCAN's least direct gap, at Γ, is forbidden or nearly so: its Kane energy 2|p|²/m is under 0.01 eV. The first transition at that point whose mean Kane energy is 1 eV or more lies 1.12 eV higher.", "Some polarisation reaches 1 per μm at 5.35 eV, and at 5.64 eV all of them do, a spread of 0.29 eV. By axis, it is first reached at 5.64 eV along a, 5.39 eV along b and 5.35 eV along c. In between, the strongest absorption falls back to 1.8 per μm, at 5.41 eV.", "Up to 12 eV, the mean ε₂, smoothed, has a peak of 4.7 at 7.1 eV."]}, "run_times": {"this_property": ["HSE06 single point with band energies (68 atoms, 4 k-points, bands at 7 k-points): 84 s on 32 vCPUs (AMD EPYC).", "r²SCAN single point with independent-particle optics, 2 runs (68 atoms, 3×3×3 k-mesh): 57 s (1 k-point for the optics, 182 empty bands) and 18 min (280 empty bands) on 16 vCPUs (AMD EPYC).", "Together these used 5.8 vCPU-hours."]}}